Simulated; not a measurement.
{"formula": "NbVNi2", "space_group": "P4/mmm", "property": "electric field gradients and quadrupole couplings", "method": {"name": "r²SCAN", "program": "our DFT code", "known_error": "In our tests on 74 crystals, 83 quadrupole couplings of various elements lay typically 10% from the measured ones, and within 25% four times in five, though small ones can be far off."}, "notes": ["The gradients are for atoms at rest. Vzz is the tensor's principal value of largest size. A coupling is the size of eQVzz/h, for the isotope's tabulated quadrupole moment Q (Stone, IAEA, INDC(NDS)-0833, 2021).", "The gradient at Ni is less sure than the known error says. In our repeats of gradients over 0.3 × 10²¹ V/m² that passed our other checks, our DFT code's and VASP's sizes differed by over a quarter at 17 of 48 sites of Ni and 12 of 44 of Ir, against 4% of all others."], "caution": "Some of these results are doubtful; see the notes after them.", "structure": {"cell": {"a": 3.68, "c": 3.788}, "sites": [["Nb", "1a", 0, 0, 0], ["V", "1c", 0.5, 0.5, 0], ["Ni", "2e", 0, 0.5, 0.5]], "relaxed_in": "r²SCAN", "starting_structure": "a calculated one from the Alexandria database"}, "values": {"sites": {"Nb": {"Vzz_1e21_V_per_m2": -3.21, "asymmetry": 0.0, "Vzz_axis": "along c", "isotope": "93Nb", "quadrupole_coupling_size_MHz": 24.8, "highest_NQR_line_MHz": 4.14}, "V": {"Vzz_1e21_V_per_m2": 0.67, "asymmetry": 0.0, "isotope": "51V", "quadrupole_coupling_size_MHz": 0.843, "highest_NQR_line_MHz": 0.181}, "Ni": {"Vzz_1e21_V_per_m2": -1.62, "asymmetry": 0.53, "isotope": "61Ni", "quadrupole_coupling_size_MHz": 6.36, "highest_NQR_line_MHz": 3.33}}}, "ground_state": {"method": "r²SCAN", "program": "our DFT code", "energy_above_hull_meV_per_atom": 89, "magnetic_order": "none"}, "notes_on_the_results": {"notes": ["By Löwdin's projections, Nb's d orbitals hold 4.59 electrons, and dxy + dx²−y² − (dxz + dyz)/2 − dz² is +0.19, with z along the axis of Vzz. These counts move charge from anions to cations, so they compare only between sites with like neighbours, and to about 0.03 electron. A positive imbalance makes Vzz more positive, but uneven p orbitals, which aren't counted, often outweigh it.", "At V and Ni, a coarser mesh of k-points may change the gradient by up to a quarter, or by 0.04 × 10²¹ V/m² where it is small."]}, "run_times": {"this_property": ["Our DFT code, r²SCAN single point with electric field gradients (4 atoms, 18,900 k-points): 15 s on 16 vCPUs (AMD EPYC).", "Our DFT code, r²SCAN single point with electric field gradients (4 atoms, 7,260 k-points): 50 s on 4 vCPUs (Intel Xeon).", "Our DFT code, r²SCAN single point (4 atoms, 3,888 k-points): 60 s on 4 vCPUs (Intel Xeon).", "Together these used 11 vCPU-minutes."]}}